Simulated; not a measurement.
{"formula": "TmSCl", "space_group": "Pmmn", "property": "refractive index and optical absorption", "method": {"name": "r²SCAN+rVV10 by independent particles, moved to HSE06's gap, without excitons, local fields, phonons or spin–orbit coupling", "program": "our DFT code", "known_error": "We have no test with 4f electrons held in the core, and in our tests on 54 other crystals with direct gaps over 1.2 eV, it missed the refractive index measured below the gap by 3% on average."}, "notes": ["Local fields would lower the index and the absorption most for light polarised perpendicular to its layers. In our tests on four layered semiconductors, that index less the one within the layers was 0.2 to 0.6 too high, so a large birefringence may be half the real one, and a small one many times too small or of the wrong sign. The 4f electrons of Tm are held in the core, so every transition from or to them is missing, and the real crystal can absorb light below these onsets.", "The onsets share the error of HSE06's gap. In our tests on six semiconductors with 4f electrons in the core, HSE06's gap was narrower than the measured one, mostly an edge of absorption, by 0.35 eV on average and by up to 0.6.", "The remaining notes are on the crystal's structure and ground state.", "Tm is calculated as trivalent, with its 4f electrons held in the core, so their moment and levels are left out. Its PAW file is pslibrary's, regenerated with an added f projector that was set by agreement with VASP.", "Tm's empty 4f level may really lie below the conduction band, and narrow the gap.", "The gap in r²SCAN+rVV10 is usually too narrow, unless a real 4f level lies inside it."], "values": {"refractive_index_at_long_wavelengths": 2.08, "electronic_permittivity": 4.34, "refractive_index_at_589_nm": 2.16, "refractive_index_at_589_nm_by_polarisation": {"along a": 2.15, "along b": 2.26, "along c": 2.05}, "birefringence_at_long_wavelengths": 0.17, "birefringence_at_589_nm": 0.212, "abbe_number": 20, "onset_of_direct_absorption_at_1_per_μm_eV": 4.53, "onset_above_band_gap_eV": 0.63, "onset_of_direct_absorption_at_10_per_μm_eV": 4.6, "direct_absorption_at_589_nm_per_μm": 0, "efficiency_of_an_ideal_solar_cell_0.5_μm_thick_by_direct_absorption_percent": 0.0}, "structure": {"origin_choice": 2, "cell": {"a": 3.897, "b": 5.274, "c": 7.421}, "sites": [["Tm", "2a", 0.25, 0.25, 0.1515], ["S", "2b", 0.25, 0.75, 0.0999], ["Cl", "2b", 0.25, 0.75, 0.6144]], "relaxed_in": "r²SCAN+rVV10", "starting_structure": "a calculated one from the Open Quantum Materials Database"}, "ground_state": {"method": "r²SCAN+rVV10", "program": "our DFT code", "energy_above_hull_meV_per_atom": 0, "magnetic_order_without_4f_moments": "none"}, "notes_on_the_results": {"notes": ["Every transition is moved up by 0.63 eV, which makes the least direct gap 3.90 eV, as in HSE06. That is also its band gap.", "The transition across r²SCAN+rVV10's least direct gap, at Γ, is forbidden or nearly so: its Kane energy 2|p|²/m is under 0.01 eV. The first transition at that point whose mean Kane energy is 1 eV or more lies 0.74 eV higher.", "Direct absorption that is under 1 per μm, but can still matter in a thick piece, begins at the least direct gap of 3.90 eV.", "The polarisations' onsets lie close together: their spread, from where one reaches 1 per μm to where all do, is 0.05 eV.", "Up to 11 eV, the mean ε₂, smoothed by 0.1 eV, has peaks of 5.8 at 4.9 eV, 5.1 at 7.1 eV and 6.3 at 8.9 eV."]}, "run_times": {"this_property": ["Our DFT code, HSE06 single point with band energies (6 atoms, 32 k-points, bands at 1 k-point): 27 s on 16 vCPUs (Intel Xeon).", "Our DFT code, r²SCAN+rVV10 single point with independent-particle optics (6 atoms, 108 k-points, 63 bands, k·p interpolation between the k-points): 42 s on 4 vCPUs (Intel Xeon).", "Our DFT code, r²SCAN+rVV10 single point with independent-particle optics (6 atoms, 108 k-points, 1 k-point for the optics, 23 empty bands): 16 s on 4 vCPUs (Intel Xeon).", "Together these used 11 vCPU-minutes."]}}